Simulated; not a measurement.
{"formula": "HfNbRh6", "space_group": "P-6m2", "property": "plasma frequency and Fermi velocity", "method": {"name": "r²SCAN", "program": "The DFT code and BoltzTraP2 26.3.1", "known_error": "In our tests on 28 metals, its plasma frequencies missed the measured ones by 13% in the median and were mostly too high, most of all in the magnets Fe and FeSn, at 1.7 and 2.6 times the measured."}, "notes": ["BoltzTraP2 interpolated the bands from 363 irreducible k-points. The sums over the Fermi surface are at 300 K, without spin–orbit coupling. The plasma frequency is Drude's, unscreened. All electrons are taken to have one mean free path λ, which isn't calculated. Correlations that make electrons heavier are left out."], "structure": {"cell": {"a": 5.547, "c": 4.432}, "sites": [["Hf", "1a", 0, 0, 0], ["Nb", "1d", "1/3", "2/3", 0.5], ["Rh", "3j", 0.5019, 0.4981, 0], ["Rh", "3k", 0.8287, 0.1713, 0.5]], "relaxed_in": "r²SCAN", "starting_structure": "a calculated one from the Alexandria database"}, "values": {"plasma_frequency_eV": 4.95, "rms_fermi_velocity_1e5_m_per_s": 3.96, "resistivity_times_mean_free_path_1e-16_ohm_m2": 8.97, "lowest_plasma_frequency_eV": 4.82, "highest_plasma_frequency_eV": 5.01, "resistivity_times_mean_free_path_along_best_axis_1e-16_ohm_m2": 8.94, "resistivity_times_mean_free_path_along_worst_axis_1e-16_ohm_m2": 9.01}, "ground_state": {"method": "r²SCAN", "program": "dft", "energy_above_hull_meV_per_atom": 41, "magnetic_order": "none"}, "notes_on_the_results": {"notes": ["The plasma frequency is 5.01 eV in the ab plane and 4.82 along c, with a root mean square of 4.95. On their own k-mesh, these sums have 0.88 states per eV and atom at the Fermi level.", "The resistivity times λ is 8.94 × 10⁻¹⁶ Ω m² in the ab plane and 9.01 along c, with a harmonic mean of 8.97.", "The remaining notes are on the crystal's structure and ground state.", "The crystal lies 41 meV per atom above another structure of this formula, one built by analogy with a form of HfNbIr₆, in space group P4/mmm."]}, "run_times": {"this_property": ["r²SCAN single point with band energies, 2 runs (8 atoms, 441 k-points): 16 s (bands at 72 k-points) and 23 s (bands at 152 k-points) on 4 vCPUs (AMD EPYC).", "r²SCAN single point with band energies, 3 runs (8 atoms, 441 k-points): from 13 s to 20 s (both of those: bands at 320 k-points) on 16 vCPUs, summing to 51 s.", "BoltzTraP2, band interpolation and Boltzmann transport, 3 runs (8 atoms, 8 bands): from 6 s (72 irreducible k-points) to 8 s (363 irreducible k-points) on 4 vCPUs (Intel Xeon), summing to 21 s.", "Together these used 18 vCPU-minutes."]}}